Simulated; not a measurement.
{"material": "Ba on Ga₂AsP(110)", "family": "semiconductors under one contact", "design": {"semiconductor": "Ga2AsP", "face": "(110)", "contact": "Ba"}, "name": "Ba on Ga₂AsP(110)", "semiconductor": "Ga2AsP", "semiconductor_face": "(110)", "contact": "Ba", "contact_structure": "bcc", "contact_space_group": "Im-3m", "spin": "none, so any magnetic order is left out", "terminating_element": null, "segregated_element": null, "method": "Periodic cells of alternating semiconductor and contact, each with two interfaces and its own orientation of the contact, which takes the strain. The learned potential PET-MAD chose each cell's endings and arrangement. Our DFT code then relaxed all but the semiconductor's middle in r²SCAN (PAW, 480 eV). A barrier joins r²SCAN's Fermi level to the bulk's HSE06 band edges through the electrostatic potential in that middle, with spin–orbit coupling in the valence edge. It and the interface energy are means of the cell's two interfaces. The interface energy is against the bulk semiconductor and the strained contact, whose strain energy is the learned potential's, at the chemical potentials given, which are in the middle of any range that is left free, and against the pure element for any added atoms. That with no reservoir has each cell at the potentials that favour it least, of those that the two crystals allow with the difference between the two mixed elements held as given. A relaxation has settled once its forces are under 0.12 eV/Å and the next step promises under 0.03 eV, or once they are under 0.35 eV/Å and two steps have gained under 0.03 eV.", "check_against_measurements": {"summary": "The calculated electron barriers were compared with 84 published values, for cleanly laid metals and a few silicides on 16 semiconductors, and their difference between two semiconductors under one contact was 0.42 eV off (root mean square), or 0.38 eV without two partly finished cases. Diamond, SiC, GaN and ZnO were then set aside, as their barriers had been 0.6 to 1.2 eV off in separate checks of changing the contact, and on the other eleven it was 0.30 eV off, against 0.58 eV for predicting none, with barriers that were 0.16 eV too low on average, and nearly 0.4 eV on ZnS, ZnTe and CdTe. The difference between two contacts on one III–V crystal was worse than predicting none, and so was that between two nitrides or other such compounds on Si or Ge. On Ge, counting a later comparison, six of the seven contacts that were calculated under 0.35 eV measure 0.49 to 0.60. The ordered alloys, InAs, GaSb, AlSb, AlP, BP, BAs, BeTe, CdSe, the polar faces of CdS, compound contacts on any of these but Si and Ge, hole barriers, interface energies and the effect of changing the face are unchecked.", "properties": {"electron barrier": {"bar": "missed, with an error in a change of 0.42 eV, against a bar of 0.40 and 1.50 for predicting no change, once two partly finished cases are counted", "least_change_taken_as_resolved": "0.45 eV"}}, "failed": {"a barrier's change between two contacts on one III–V crystal": "an error in a change of 0.22 eV, against a bar of 0.40 and 0.17 for predicting no change", "a barrier's change between two nitrides or other such compounds on Si or Ge": "an error in a change of 0.36 eV, against a bar of 0.40 and 0.26 for predicting no change"}}, "notes": ["arsenic's chemical potential is against its layers as r²SCAN relaxed them, which lie much further apart than in grey arsenic", "every interface is clean and at 0 K; the search lets the outer 3 to 4 Å of each crystal mix, which for a reactive metal can take up most or all of the contact, as that may be only 11 Å thick", "the search is short and can miss the lowest arrangement, and the barriers have no image lowering or band bending", "the k-mesh is shifted to leave out the zone's centre, so states at a band's very edge aren't sampled; a negative barrier means that the Fermi level lies in the band, and its size is rough", "VASP supplied the band edges' small steps from the k-mesh to the true extrema, and the spin–orbit shift", "the two mixed elements' chemical potentials differ as the energies of formation of GaAs and GaP do, or as nearly as the contact allows", "Ga₂AsP is an ordered crystal, which stands for the alloy with equal parts"], "caution": "Some of these results are doubtful; see the notes after them.", "electron_barrier_eV": 1.4, "hole_barrier_eV": 0.4, "hse06_band_gap_eV": 1.81, "interface_energy_J_per_m2": null, "interface_energy_with_no_reservoir_J_per_m2": null, "values_are": "means over the cells", "cells_without_a_result": 0, "barrier_standard_error_eV": 0.37, "barrier_standard_error_is": "from the difference between a cell's two interfaces", "chemical_potentials_against_the_elements_eV": {"Ga": -0.44, "As": -0.44, "P": -0.59, "Ba": 0.0}, "cells": [{"contact_face": "(110)", "contact_strains_percent": [-4.9, -5.0], "area_angstrom2": 65.6, "formula": "As24Ba20Ga38P18", "electron_barrier_eV": 1.4, "hole_barrier_eV": 0.4, "interface_energy_J_per_m2": null, "rough_electron_barriers_at_the_semiconductors_upper_and_lower_faces_from_the_field_in_its_middle_eV": [1.03, 1.77], "k_mesh": [4, 4, 1], "largest_force_eV_per_angstrom": 0.097, "relaxation_settled": true, "thickest_mixed_layer_angstrom": 4.7, "contact_atoms": 20, "contact_atoms_over_3.6_angstrom_from_the_semiconductors": 4, "structure_from_the_learned_potential": {"lattice_angstrom": [[3.93, 5.561, 0.0], [-7.861, 5.561, 0.0], [-1.416, -1.97, 44.521]], "species": ["As", "As", "As", "As", "Ba", "Ba", "Ba", "Ba", "As", "P", "Ga", "Ga", "P", "Ga", "Ga", "P", "Ga", "Ga", "Ga", "Ga", "As", "As", "As", "Ga", "P", "Ga", "P", "Ga", "P", "As", "Ga", "As", "Ga", "As", "Ga", "Ga", "P", "Ga", "P", "Ga", "P", "As", "Ga", "As", "Ga", "As", "Ga", "Ga", "P", "Ga", "P", "Ga", "P", "As", "Ga", "As", "Ga", "As", "Ga", "Ga", "P", "Ga", "P", "Ga", "P", "As", "As", "As", "Ga", "Ga", "Ga", "Ga", "Ga", "Ga", "P", "P", "P", "Ga", "Ga", "As", "Ba", "Ba", "Ba", "Ba", "As", "As", "Ga", "As", "Ba", "Ba", "Ba", "Ba", "Ba", "Ba", "Ba", "Ba", "Ba", "Ba", "Ba", "Ba"], "cartesian_positions_angstrom": [[0.33, 3.151, -17.048], [-3.537, 5.944, -17.038], [0.396, 7.461, -14.691], [-3.6, 9.994, -14.94], [-5.589, 7.277, -14.719], [-1.506, 4.575, -14.757], [2.478, 5.965, -12.779], [-1.704, 8.746, -12.537], [0.129, 3.871, -11.735], [-5.761, 6.002, -11.214], [-2.195, 3.358, -11.008], [-5.919, 8.216, -10.372], [-2.045, 6.927, -9.926], [-3.999, 10.481, -10.093], [-3.738, 5.269, -10.078], [1.993, 6.852, -9.781], [-0.077, 5.615, -9.825], [-2.006, 8.162, -7.888], [-1.972, 2.682, -7.802], [-5.875, 8.442, -7.884], [-3.978, 4.087, -7.925], [-3.838, 9.771, -7.781], [-0.053, 4.198, -7.824], [-3.952, 5.572, -5.946], [-1.991, 6.92, -5.873], [0.056, 0.1, -5.865], [-5.866, 7.005, -5.949], [-0.028, 5.61, -5.876], [1.965, 6.92, -5.856], [-3.93, 4.171, -3.931], [-1.965, 8.293, -3.931], [-3.93, 9.732, -3.931], [-5.896, 8.293, -3.931], [0.0, 4.171, -3.931], [-1.965, 2.732, -3.931], [-3.93, 5.61, -1.965], [-1.965, 6.951, -1.965], [0.0, 0.049, -1.965], [-5.896, 6.951, -1.965], [0.0, 5.61, -1.965], [1.965, 6.951, -1.965], [-3.93, 4.171, 0.0], [-1.965, 8.293, 0.0], [-3.93, 9.732, 0.0], [-5.896, 8.293, 0.0], [0.0, 4.171, 0.0], [-1.965, 2.732, 0.0], [-3.93, 5.61, 1.965], [-1.965, 6.951, 1.965], [0.0, 0.049, 1.965], [-5.896, 6.951, 1.965], [0.0, 5.61, 1.965], [1.965, 6.951, 1.965], [-3.93, 4.171, 3.931], [-1.965, 8.293, 3.931], [-3.93, 9.732, 3.931], [-5.896, 8.293, 3.931], [0.0, 4.171, 3.931], [-1.965, 2.732, 3.931], [-3.934, 5.589, 5.908], [-1.978, 6.947, 5.9], [-0.007, 0.022, 5.922], [-5.899, 6.922, 5.857], [-0.002, 5.634, 5.874], [1.968, 6.965, 5.92], [-0.006, 4.194, 7.827], [-3.95, 4.195, 7.921], [-3.92, 9.711, 7.916], [-5.911, 8.322, 7.743], [-1.972, 2.73, 7.915], [-1.952, 8.228, 7.904], [-4.128, 5.514, 9.997], [-4.019, 11.226, 9.854], [0.192, 5.597, 9.806], [-6.003, 7.095, 9.761], [1.97, 7.113, 9.974], [-1.913, 6.846, 9.932], [-1.393, 8.754, 11.413], [1.377, 3.562, 11.172], [-3.929, 9.695, 11.925], [-2.022, 3.92, 12.305], [-5.764, 6.466, 12.822], [1.875, 5.07, 14.224], [-2.327, 8.054, 14.418], [-3.783, 5.063, 15.179], [-0.426, 2.642, 15.105], [-1.198, 5.102, 15.689], [-4.375, 9.122, 16.698], [-2.937, 6.735, 18.257], [-6.449, 6.134, 16.877], [0.809, 4.077, 18.285], [-3.008, 2.53, 16.97], [-5.027, 8.15, 22.498], [-1.074, 1.22, 21.224], [-1.081, 5.399, 22.44], [-5.004, 3.998, 21.196], [0.866, 3.988, 27.618], [-3.033, 2.578, 25.452], [-2.961, 6.727, 27.616], [-6.935, 5.359, 25.513]]}, "structure_relaxed_in_r2scan": {"lattice_angstrom": [[3.93, 5.561, 0.0], [-7.861, 5.561, 0.0], [-1.426, -2.026, 44.747]], "species": ["As", "As", "As", "As", "Ba", "Ba", "Ba", "Ba", "As", "P", "Ga", "Ga", "P", "Ga", "Ga", "P", "Ga", "Ga", "Ga", "Ga", "As", "As", "As", "Ga", "P", "Ga", "P", "Ga", "P", "As", "Ga", "As", "Ga", "As", "Ga", "Ga", "P", "Ga", "P", "Ga", "P", "As", "Ga", "As", "Ga", "As", "Ga", "Ga", "P", "Ga", "P", "Ga", "P", "As", "Ga", "As", "Ga", "As", "Ga", "Ga", "P", "Ga", "P", "Ga", "P", "As", "As", "As", "Ga", "Ga", "Ga", "Ga", "Ga", "Ga", "P", "P", "P", "Ga", "Ga", "As", "Ba", "Ba", "Ba", "Ba", "As", "As", "Ga", "As", "Ba", "Ba", "Ba", "Ba", "Ba", "Ba", "Ba", "Ba", "Ba", "Ba", "Ba", "Ba"], "cartesian_positions_angstrom": [[0.317, 3.164, -17.168], [-3.557, 5.947, -17.151], [0.388, 7.48, -14.638], [-3.64, 9.992, -14.897], [-5.606, 7.272, -14.756], [-1.519, 4.593, -14.754], [2.47, 5.982, -12.725], [-1.748, 8.739, -12.468], [0.131, 3.85, -11.719], [-5.726, 6.014, -11.274], [-2.187, 3.369, -10.957], [-5.909, 8.182, -10.387], [-2.036, 6.913, -9.89], [-3.993, 10.458, -10.076], [-3.748, 5.28, -10.079], [2.01, 6.838, -9.75], [-0.064, 5.606, -9.816], [-1.994, 8.159, -7.867], [-1.967, 2.681, -7.788], [-5.874, 8.41, -7.894], [-3.976, 4.094, -7.911], [-3.84, 9.75, -7.758], [-0.039, 4.192, -7.812], [-3.952, 5.58, -5.942], [-1.986, 6.92, -5.856], [0.056, 0.101, -5.862], [-5.866, 7.002, -5.935], [-0.026, 5.614, -5.875], [1.965, 6.918, -5.845], [-3.93, 4.171, -3.931], [-1.965, 8.293, -3.931], [-3.93, 9.732, -3.931], [-5.896, 8.293, -3.931], [0.0, 4.171, -3.931], [-1.965, 2.732, -3.931], [-3.93, 5.61, -1.965], [-1.965, 6.951, -1.965], [0.0, 0.049, -1.965], [-5.896, 6.951, -1.965], [0.0, 5.61, -1.965], [1.965, 6.951, -1.965], [-3.93, 4.171, 0.0], [-1.965, 8.293, 0.0], [-3.93, 9.732, 0.0], [-5.896, 8.293, 0.0], [0.0, 4.171, 0.0], [-1.965, 2.732, 0.0], [-3.93, 5.61, 1.965], [-1.965, 6.951, 1.965], [0.0, 0.049, 1.965], [-5.896, 6.951, 1.965], [0.0, 5.61, 1.965], [1.965, 6.951, 1.965], [-3.93, 4.171, 3.931], [-1.965, 8.293, 3.931], [-3.93, 9.732, 3.931], [-5.896, 8.293, 3.931], [0.0, 4.171, 3.931], [-1.965, 2.732, 3.931], [-3.929, 5.581, 5.906], [-1.974, 6.945, 5.897], [-0.003, 0.021, 5.915], [-5.893, 6.921, 5.862], [0.0, 5.636, 5.868], [1.973, 6.965, 5.926], [-0.007, 4.183, 7.816], [-3.948, 4.189, 7.914], [-3.909, 9.708, 7.91], [-5.904, 8.313, 7.748], [-1.978, 2.722, 7.924], [-1.94, 8.22, 7.893], [-4.093, 5.505, 10.01], [-4.005, 11.213, 9.851], [0.18, 5.644, 9.769], [-5.985, 7.075, 9.766], [1.995, 7.103, 10.0], [-1.908, 6.85, 9.921], [-1.381, 8.705, 11.441], [1.419, 3.568, 11.089], [-3.926, 9.611, 11.875], [-2.028, 3.991, 12.298], [-5.809, 6.396, 12.805], [1.902, 5.129, 14.152], [-2.367, 8.137, 14.488], [-3.775, 5.133, 15.161], [-0.376, 2.726, 14.983], [-1.177, 5.145, 15.572], [-4.348, 9.296, 16.854], [-2.93, 6.699, 18.151], [-6.414, 6.265, 16.915], [0.712, 4.126, 18.248], [-2.965, 2.51, 16.865], [-5.048, 8.098, 22.028], [-1.105, 1.234, 21.165], [-1.103, 5.4, 22.186], [-4.947, 3.962, 21.066], [0.851, 3.945, 27.929], [-3.047, 2.557, 25.579], [-2.993, 6.695, 27.934], [-6.927, 5.356, 25.622]]}}], "notes_on_the_results": {"why_null": "Values of interface_energy_J_per_m2 and interface_energy_with_no_reservoir_J_per_m2 that aren't known to be sound are left out.", "notes": ["in cell 1 the two interfaces together are rich in the semiconductor's anions, as the search could choose among a face's endings and add atoms; a real contact with fewer to draw on could have another barrier", "at hole barriers under 0.13 eV the Fermi level is inside r²SCAN's own valence band, whose holes may hold the barrier up", "in its cell the two crystals have mixed, so the interface isn't abrupt: the barrier there is that of the mixed layer found, and not of the contact's own crystal and face, and the interface energy includes the heat of that reaction, as far as this thin cell and short search let it go", "the search could add or remove atoms at the chemical potentials given, as if from a reservoir"]}, "run_times": ["structure search with the learned potential PET-MAD (100 atoms): 294 s on 16 vCPUs (Intel Xeon).", "r²SCAN relaxation in our DFT code (100 atoms): 283 s on 16 vCPUs (Intel Xeon).", "r²SCAN single point in our DFT code (100 atoms): 1,358 s on 16 vCPUs (Intel Xeon)."]}